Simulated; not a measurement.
{"formula": "Sr2BiPuO6", "space_group": "C2/m", "property": "electric field gradients and quadrupole couplings", "method": {"name": "r²SCAN+U (U = 1 eV on Pu)", "program": "dft", "known_error": "In our tests on 74 crystals, none a known magnet or with a U, 83 quadrupole couplings lay typically 10% from the measured ones, but small ones can be far off, and in four salts with nearly degenerate d orbitals Fe's Mössbauer splittings were mostly 1.6 to 3 times too large."}, "notes": ["The gradients are for atoms at rest. Vzz is the tensor's principal value of largest size. A coupling is the size of eQVzz/h, for the isotope's tabulated quadrupole moment Q (Stone, IAEA, INDC(NDS)-0833, 2021, and for Bi arXiv:2503.19488). A site's number counts its element's sites in the structure's order. The gradients are calculated with harder PAW data than usual, which can change the gradients at elements other than Bi by about a tenth.", "Spin–orbit coupling is left out, which can move the gradients at and beside Bi and Pu. In our tests it moved some heavy elements' by next to nothing, and Bi's in Bi₂Se₃ by over half.", "The gradients are those of the magnetic state, whose order, uneven filling of the orbitals or slight distortion can give a site a gradient or an asymmetry that the structure's symmetry forbids. Where it makes a site's atoms differ, the largest is given. An NQR line leaves out the hyperfine field of that order, which would split it.", "The remaining notes are on the crystal's structure and ground state.", "With spin–orbit coupling a gap in r²SCAN+U is usually too narrow, so it needn't be nearer the real one than the gap without.", "r²SCAN+U can choose the wrong magnetic order, or give one to a crystal that really has none."], "caution": "The crystal's structure or ground state is in some doubt; see the notes after the results.", "values": {"sites": {"Sr": {"Vzz_1e21_V_per_m2": -6.17, "asymmetry": 0.65, "isotope": "87Sr", "quadrupole_coupling_size_MHz": 45.5, "highest_NQR_line_MHz": 7.32}, "Bi": {"Vzz_1e21_V_per_m2": -4.05, "asymmetry": 0.7, "Vzz_axis": "at 44° to its shortest bond (to O)", "isotope": "209Bi", "quadrupole_coupling_size_MHz": 41.3, "highest_NQR_line_MHz": 6.61}, "Pu": {"Vzz_1e21_V_per_m2": null}, "O1": {"Vzz_1e21_V_per_m2": 4.59, "asymmetry": 0.23, "isotope": "17O", "quadrupole_coupling_size_MHz": 2.84, "highest_NQR_line_MHz": 0.843}, "O2": {"Vzz_1e21_V_per_m2": 3.97, "asymmetry": 0.15, "isotope": "17O", "quadrupole_coupling_size_MHz": 2.46, "highest_NQR_line_MHz": 0.734}}}, "structure": {"cell": {"a": 10.479, "b": 6.093, "c": 6.098, "beta": 125.03}, "sites": [["Sr", "4i", 0.2489, 0, 0.7254], ["Bi", "2a", 0, 0, 0], ["Pu", "2d", 0, 0.5, 0.5], ["O", "4i", 0.2641, 0, 0.1487], ["O", "8j", 0.0672, 0.2578, 0.3294]], "relaxed_in": "r²SCAN+U (U = 1 eV on Pu)", "starting_structure": "a calculated one, made by putting other elements into a structure from the Materials Project or the Crystallography Open Database and relaxing it with the learned potential PET-OMat"}, "ground_state": {"method": "r²SCAN+U", "program": "dft", "energy_above_hull_meV_per_atom": 59, "magnetic_order": "antiferromagnetic"}, "notes_on_the_results": {"notes": ["In 10²¹ V/m², Vzz comes out as −14.9 (asymmetry 0.16) at Pu. That isn't given as a value, since the f shell may be partly filled, and this calculation can't be relied on for which of its orbitals are filled.", "By Löwdin's projections, Bi's p orbital along the axis of Vzz holds 0.53 electrons, and the two across it 0.53 each on average. These counts move charge from anions to cations, so they compare only between sites with like neighbours, and to about 0.03 electron. In our tests an imbalance of under 0.2 electron followed the gradient poorly.", "The remaining notes are on the crystal's structure and ground state.", "The ground state's moments on plutonium are the spins alone, without the orbital moments that spin–orbit coupling brings. The real moments on plutonium, and their order, may be quite different, or they may vanish.", "The electrons with a U may settle in several states, and this is the lowest that a search found in this cell."]}, "run_times": {"this_property": ["r²SCAN+U single point with electric field gradients (20 atoms, 108 k-points, spin-polarised, 800 eV cutoff): 66 s on 16 vCPUs (Intel Xeon).", "r²SCAN+U single point (20 atoms, 108 k-points, spin-polarised): 72 s on 16 vCPUs (Intel Xeon).", "Together these used 37 vCPU-minutes."]}}